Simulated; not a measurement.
{"formula": "Cu2Al2SeS3", "space_group": "C2", "property": "Pockels effect", "method": {"name": "r²SCAN perturbation theory for χ⁽²⁾, the Raman tensors, the Born charges and the vibrations at Γ, in a clamped cell at 0 K and at low optical frequency", "program": "The DFT code for χ⁽²⁾, the Raman tensors and the refractive indices, 0.2.0 for the vibrations, the Born charges and the clamped permittivity, and 0.2.0 for the crystal's structure, with our own scripts for combining those by Veithen, Gonze and Ghosez's formula", "known_error": "In our tests on ten bulk crystals with gaps over 1.5 eV in r²SCAN, a main entry was typically 16% from the measured one and 0.6 to 1.3 times it, but three or four times off against films of AlN and GaN, and other entries were rougher."}, "notes": ["r is in Voigt's notation, with x along a, y along b and z normal to both. Symmetry gives the entries that aren't listed, and all change sign in the inverted crystal.", "Each largest value is over all polarisations of the light and directions of the field. The field's sense, which isn't given, is the one that makes r positive, and its parts' signs follow that.", "A field E changes the refractive index n by −n³rE/2.", "Where copper's 3d shell is filled, it lies too high in r²SCAN, which tends to make the gap far too narrow, so the electrons' response may be several times too large.", "The electrons' and the ions' parts are given for the six largest entries only.", "The remaining notes are on the crystal's structure and ground state.", "r²SCAN puts Cu's and Ag's filled d levels too high, so such a compound's gap is typically 0.6 to 1.1 eV too narrow, and can close."], "values": {"largest_r_pm_per_V": 0.54, "largest_n3r_pm_per_V": 8.42, "largest_n3r_over_the_permittivity_along_the_field_pm_per_V": 1.02, "of_the_largest_r": {"light_polarised": "at θ = 59° from z and φ = 55° from x", "field": "at θ = 44° from z and φ = 56° from x", "electrons_part_pm_per_V": -0.03, "ions_part_pm_per_V": 0.57, "clamped_permittivity_along_the_field": 8.26, "vibrations_that_give_most": [{"frequency_cm-1": 270, "part_pm_per_V": 0.34, "kinetic_energy": "80% on S and 15% on Cu"}, {"frequency_cm-1": 312, "part_pm_per_V": 0.11, "kinetic_energy": "43% on S, 31% on Al and 26% on Se"}]}, "r_pm_per_V": {"r63": 0.36, "r52": 0.29, "r22": 0.29, "r41": 0.23, "r43": 0.19, "r32": 0.13, "r12": -0.08, "r61": 0.06}, "electrons_parts_pm_per_V": {"r63": -0.1, "r52": -0.1, "r22": 0.35, "r41": -0.1, "r43": -0.33, "r32": -0.33}, "ions_parts_pm_per_V": {"r63": 0.46, "r52": 0.39, "r22": -0.06, "r41": 0.33, "r43": 0.52, "r32": 0.46}, "refractive_indices_for_light_polarised": {"at θ = 87° from z and φ = 0° from x": 2.485, "along b": 2.505, "at θ = 3° from z and φ = 180° from x": 2.512}}, "structure": {"cell": {"a": 11.871, "b": 5.365, "c": 5.37, "beta": 116.58}, "sites": [["Cu", "4c", 0.1321, 0, 0.8675], ["Al", "4c", 0.1274, 0.5206, 0.3838], ["Se", "2a", 0, 0.2625, 0], ["S", "2b", 0, 0.7577, 0.5], ["S", "4c", 0.2501, 0.2653, 0.7412]], "relaxed_in": "r²SCAN", "starting_structure": "a calculated one from the Open Quantum Materials Database"}, "ground_state": {"method": "r²SCAN", "program": "dft", "energy_above_hull_meV_per_atom": 5, "magnetic_order": "none"}, "notes_on_the_results": {"notes": ["The electrons' response keeps r²SCAN's own gap, which is about 2.0 eV on its k-mesh, though a mesh can miss the band edges. The cell is clamped, as above its acoustic resonances, so the part that a piezoelectric strain adds is left out.", "The product n³r is largest for about the same light and field as r.", "The ratio of n³r to the clamped permittivity along the field is largest for about the same light and field as r.", "The structure was relaxed with older ones. The vibrations and the Born charges have the older ones too."]}, "run_times": {"this_property": ["r²SCAN DFPT Γ-point phonons, permittivity and Born charges with their ground state (8 atoms, 96 k-points, 192-point k-mesh for the field's response in a reduced basis): 3.0 min on 16 vCPUs (AMD EPYC).", "r²SCAN DFPT Raman tensors and χ⁽²⁾ with their ground state (8 atoms, 5×5×5 k-mesh, further k-points of its own for the field's response): 3.2 min on 16 vCPUs (Intel Xeon).", "Together these used 1.7 vCPU-hours."]}}